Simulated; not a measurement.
{"formula": "Rb2RhNp3O12", "space_group": "P-1", "property": "band gap", "method": {"name": "HSE06, without phonons or spin–orbit coupling", "program": "dft", "known_error": "We have no test on such magnets, and in our tests on four magnetic dioxides of actinides HSE06 missed the measured gap by 0.3 eV on average."}, "notes": ["The least direct gap is taken within one spin.", "HSE06 with spin–orbit coupling isn't set up here for magnets.", "Spin–orbit coupling, which is left out, splits a partly filled f shell, and may change this gap markedly.", "Coordinates of k are in the reciprocal axes of the conventional cell.", "The remaining notes are on the crystal's structure and ground state.", "A partly filled 5f shell has several states in r²SCAN, and a calculation can end in one that is up to 0.1 eV per atom above the lowest, with another gap and another ranking of the magnetic orders. An order of the 5f electrons can distort a crystal far more here than it really does: in our tests it strained a cubic one by 3.5%.", "The ground state's moments on neptunium are the spins alone, without the orbital moments that spin–orbit coupling brings. The real moments on neptunium, and their order, may be quite different, or they may vanish.", "r²SCAN puts the filled 5f levels of neptunium too high and the empty ones too low, so the real gap may be much wider than r²SCAN's, as it was by 1.5 to 2 eV in our tests of three dioxides.", "The magnetic orders were compared without spin–orbit coupling, which is strong on Rh, and can change which is lowest.", "r²SCAN can choose the wrong magnetic order, or give one to a crystal that really has none."], "caution": "Some of these results are doubtful; see the notes after them.", "values": {"band_gap_eV": 1.42, "gap_type": "indirect", "valence_top_at": "zone-boundary point k = (0.5, 0.5, 0.5)", "conduction_bottom_at": "zone-boundary point k = (0.5, 0, 0.5)", "least_direct_gap_eV": 1.53, "least_direct_gap_at": "zone-boundary point k = (0.5, 0.5, 0.5)", "band_gap_with_spin_orbit_eV": null}, "structure": {"cell": {"a": 7.431, "b": 7.435, "c": 7.448, "alpha": 63.24, "beta": 63.24, "gamma": 63.45}, "sites": [["Rb", "2i", 0.383, 0.3497, 0.3645], ["Rh", "1a", 0, 0, 0], ["Np", "1b", 0, 0, 0.5], ["Np", "1c", 0, 0.5, 0], ["Np", "1d", 0.5, 0, 0], ["O", "2i", 0.0561, 0.6962, 0.0667], ["O", "2i", 0.0586, 0.6947, 0.6569], ["O", "2i", 0.0753, 0.0476, 0.702], ["O", "2i", 0.3059, 0.3406, 0.9378], ["O", "2i", 0.3071, 0.9301, 0.9508], ["O", "2i", 0.3347, 0.9437, 0.3124]], "relaxed_in": "r²SCAN", "starting_structure": "a calculated one from the Alexandria database"}, "ground_state": {"method": "r²SCAN", "program": "dft", "energy_above_hull_meV_per_atom": 67, "band_gap_eV": 0.16, "band_gap_with_spin_orbit_eV": 0.0, "magnetic_order": "ferrimagnetic"}, "notes_on_the_results": {"notes": ["Both edges belong to the spin of the negative moments.", "HSE06's state is the lower of two that were found with the d or f orbitals filled differently, by 34 meV per atom.", "HSE06 can hold up moments and open a false gap in a compound of a 4d or 5d metal that is really a metal, as many ruthenates and molybdates are.", "The remaining notes are on the crystal's structure and ground state.", "The crystal's relaxation began in space group R-3m with 18 atoms in the primitive cell, and didn't keep that symmetry.", "Against the structure on which the magnetic orders were first compared, the lowest one's relaxation shifts atoms by up to 0.15 Å."]}, "run_times": {"this_property": ["HSE06 single point with band energies, 2 runs (18 atoms, 3×3×3 k-mesh, bands at 9 k-points, spin-polarised): 8.7 to 14 min each on 16 vCPUs (Intel Xeon).", "PBEsol+U single point, 2 runs (18 atoms, 12 k-points, spin-polarised): 36 to 60 s each on 4 vCPUs (Intel Xeon).", "PBEsol+U search for the lowest filling of the orbitals (18 atoms, 12 k-points, spin-polarised, light settings): 2.6 min on 4 vCPUs (Intel Xeon).", "Together these used 6.2 vCPU-hours."]}}